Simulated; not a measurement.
{"case": "Te in place of As at the interface of Al₀.₂₅Ga₀.₇₅As on GaAs(001)", "method": "The results below are calculated by density functional theory, and not measured. Each follows the name of its functional. The learned potential PET-MAD relaxed 72 starting structures. From its lowest and displacements of the best, r²SCAN in our DFT code (PAW, 500 eV, Gaussian smearing of 0.1 eV) relaxed 18 to 0.02 eV/Å on a shifted 3×3 k-mesh, and gave the listed sites' values on 7×7. The cell keeps the clean superlattice's size. HSE06, also in our DFT code, ran on the whole cell at r²SCAN's structures. Its value is its difference from r²SCAN on 2×2, added to r²SCAN's. Taking that on 2×2 with another shift instead moves the energies and shifts that are given by up to 0.01 eV. Band edges are the bulk crystal's in the same functional, placed in the cell by the potential at its atoms. For the lower density, only each region's lowest site, and any undistorted rival of a distorted one, were relaxed again by r²SCAN in a wider cell, with spin where they had it and values on 4×4. The meshes leave a change of under about 0.03 eV between the densities unresolved. A site has spin only where a moment is given. Nothing has spin–orbit coupling.", "check_against_measurements": "Eight partition energies, of B, P and As between Si or Ge and SiGe and of Be and Zn at junctions on GaAs and InP, were compared with values worked out from measured concentrations, after scaling to the measured alloy where that differed. r²SCAN had the preferred side right in all eight and missed them by 0.05 eV (root mean square), and HSE06 by 0.07 eV, against 0.12 eV for guessing no preference. Arsenic was tested only against Ge, and the values on Si are means over two ordered alloys, of which that with 25% Ge gave P no preference. No measurement tested the segregation energies to the interface itself, the shifts, the offsets, any interstitial, any other dopant or host, or any other sort of junction.", "numerical_checks": "In 13 cases at such junctions, r²SCAN single points in VASP came within 0.02 eV of our DFT code's for one segregation energy each and any shift, and a finer k-mesh moved those by up to 0.02 eV. A longer search found no lower site for that energy. In eight more, with Li, Na, Cu, Br, Tl, Pb, Sc and Cd, r²SCAN in VASP came within 0.03 eV.", "limits": "This is one ordered interface at 0 K, with one dopant atom in each cell. It has no steps, dislocations, vacancies, clusters or second phases, which can dominate a real sample, and nothing tests whether so much of the dopant would dissolve.", "interface": "Calculated figures here are r²SCAN's, unless another method is named. The cell is a coherent (001) superlattice of 28 Å of GaAs and 28 Å of Al₀.₂₅Ga₀.₇₅As, in the zinc-blende structure, at r²SCAN's lattice constant of GaAs (a = 5.667 Å). The Al₀.₂₅Ga₀.₇₅As has under 0.1% of strain. The Al₀.₂₅Ga₀.₇₅As is an ordered stand-in for the random alloy, in which every As has one Al and three Ga neighbours. Its cation planes are alternately half Al and pure Ga, and the boundary is taken at the plane of Ga before the first with Al. The atoms and the period were relaxed in r²SCAN from the ideal lattice's sites. No intermixed or stepped interface was tried, and there are no dislocations.", "definitions": "The segregation energy is that of the cell with Te on the lowest site found at the interface, less that with it on the lowest found in one side's interior, both in place of As. It is negative where the dopant prefers the interface, which reaches from about 4.5 Å under the boundary to 3.5 Å over it. The boundary is the height at which GaAs, below, meets Al₀.₂₅Ga₀.₇₅As. The energies in sites count from that lowest site at the interface. Every cell is neutral and has one dopant, so in an interior too the dopants form a sheet. Its carriers can pass to the other side, 1 to 2 nm away, so that reference isn't a bulk crystal's at a set Fermi level. The shift is the rise that the dopant gives to the bands of Al₀.₂₅Ga₀.₇₅As against those of GaAs, from the electrostatic potential at each side's deep atoms, followed along its slope to the boundary. Only one of the cell's two interfaces is doped. An offset is the edge of Al₀.₂₅Ga₀.₇₅As less that of GaAs. It wasn't tried in place of Ga or Al or as an interstitial, where it may lie lower.", "dopant_density_in_1e14_per_cm2": 1.56, "segregation_energy_eV": {"from the interior of GaAs": {"r2SCAN": 0.0, "HSE06": 0.0}, "from the interior of Al₀.₂₅Ga₀.₇₅As": {"r2SCAN": -0.01, "HSE06": -0.01}}, "band_offset_shift_eV": {"r2SCAN": null, "HSE06": null}, "lowest_site_at_the_interface": {"relaxed_in": "r2SCAN", "place": "the second atomic layer of GaAs", "sort": "in place of As", "height_over_the_boundary_A": -1.4, "neighbours": "4 Ga at 2.68 to 2.69 Å", "replaces_atom": 73}, "partition_energy_eV": {"inside Al₀.₂₅Ga₀.₇₅As less inside GaAs": {"r2SCAN": 0.01, "HSE06": 0.01}}, "band_offsets_eV": {"r2SCAN": {"clean": {"valence": -0.13, "conduction": 0.21}}, "HSE06": {"clean": {"valence": -0.13, "conduction": 0.19}}}, "at_a_lower_density_in_r2SCAN": {"dopant_density_in_1e14_per_cm2": 0.78, "segregation_energy_eV": {"from the interior of GaAs": 0.01, "from the interior of Al₀.₂₅Ga₀.₇₅As": -0.03}, "band_offset_shift_eV": null, "neighbours_at_the_interface": "4 Ga at 2.68 Å"}, "sites": [{"relaxed_in": "r2SCAN", "place": "the interior of GaAs", "sort": "in place of As", "height_over_the_boundary_A": -15.6, "neighbours": "4 Ga at 2.69 Å", "replaces_atom": 33, "counts_as_the_interface": false, "energy_eV": {"r2SCAN": 0.0, "HSE06": 0.0}}, {"relaxed_in": "r2SCAN", "place": "the eighth atomic layer of GaAs", "sort": "in place of As", "height_over_the_boundary_A": -9.9, "neighbours": "4 Ga at 2.69 Å", "replaces_atom": 49, "counts_as_the_interface": false, "energy_eV": {"r2SCAN": 0.0}}, {"relaxed_in": "r2SCAN", "place": "the fourth atomic layer of GaAs", "sort": "in place of As", "height_over_the_boundary_A": -4.2, "neighbours": "4 Ga at 2.68 to 2.69 Å", "replaces_atom": 65, "counts_as_the_interface": true, "energy_eV": {"r2SCAN": 0.0, "HSE06": 0.0}, "band_offset_shift_eV": {"r2SCAN": null, "HSE06": null}}, {"relaxed_in": "r2SCAN", "place": "the second atomic layer of GaAs", "sort": "in place of As", "height_over_the_boundary_A": -1.4, "neighbours": "4 Ga at 2.68 to 2.69 Å", "replaces_atom": 73, "counts_as_the_interface": true, "energy_eV": {"r2SCAN": 0.0, "HSE06": 0.0}, "band_offset_shift_eV": {"r2SCAN": null, "HSE06": null}}, {"relaxed_in": "r2SCAN", "place": "the first atomic layer of Al₀.₂₅Ga₀.₇₅As", "sort": "in place of As", "height_over_the_boundary_A": 1.4, "neighbours": "1 Al at 2.66 Å and 3 Ga at 2.70 Å", "replaces_atom": 81, "counts_as_the_interface": true, "energy_eV": {"r2SCAN": 0.02}, "band_offset_shift_eV": {"r2SCAN": null}}, {"relaxed_in": "r2SCAN", "place": "the interior of Al₀.₂₅Ga₀.₇₅As", "sort": "in place of As", "height_over_the_boundary_A": 12.8, "neighbours": "1 Al at 2.66 Å and 3 Ga at 2.69 to 2.70 Å", "replaces_atom": 113, "counts_as_the_interface": false, "energy_eV": {"r2SCAN": 0.01, "HSE06": 0.01}}], "change_in_an_electrons_potential_energy": {"about": "In r²SCAN, with the dopant on that lowest site: the median over the other atoms in slices of 4 Å, against the deep atoms of GaAs.", "height_over_the_boundary_A": [-26, -22, -18, -14, -10, -6, -1, 2, 6, 10, 14, 18, 22, 26, 28], "eV": [0.07, 0.06, 0.05, 0.01, -0.07, -0.22, -0.4, -0.28, -0.09, 0.0, 0.04, 0.06, 0.07, 0.07, 0.07]}, "why_null": ["For r²SCAN's shift, HSE06's shift, the lower density's shift and a shift in sites: the doped cell has a partly filled band or bent bands, so that the shift depends on where it's read."], "structures": {"about": "Cartesian positions in Å, both relaxed in r²SCAN. The doped one has the lowest site at the interface, and began from PET-MAD's relaxed structure. Atoms count from 1.", "cell": [[8.0147, 0.0, 0.0], [0.0, 8.0147, 0.0], [0.0, 0.0, 56.6979]], "boundary_z": 27.62, "clean": ["As 4.007 2.005 0.701", "As -0.001 6.013 0.701", "As 4.007 6.010 0.701", "As -0.001 2.002 0.701", "Ga -0.001 0.000 2.118", "Ga 4.007 4.007 2.118", "Ga 4.007 0.000 2.116", "Ga 0.000 4.007 2.116", "As 2.004 0.000 3.534", "As 6.011 4.007 3.534", "As 6.010 0.000 3.534", "As 2.003 4.007 3.534", "Ga 2.004 2.003 4.951", "Ga 6.011 6.011 4.951", "Ga 2.004 6.011 4.951", "Ga 6.011 2.004 4.951", "As 4.008 2.003 6.367", "As 0.000 6.011 6.368", "As 4.007 6.010 6.368", "As 0.000 2.003 6.367", "Ga 0.000 0.000 7.784", "Ga 4.007 4.007 7.784", "Ga 4.007 0.000 7.784", "Ga 0.000 4.007 7.784", "As 2.004 0.000 9.201", "As 6.011 4.007 9.201", "As 6.011 0.000 9.201", "As 2.004 4.007 9.201", "Ga 2.004 2.003 10.618", "Ga 6.011 6.011 10.618", "Ga 2.003 6.011 10.618", "Ga 6.011 2.004 10.618", "As 4.007 2.004 12.035", "As 0.000 6.011 12.035", "As 4.007 6.011 12.035", "As 0.000 2.004 12.034", "Ga -0.001 0.000 13.451", "Ga 4.007 4.008 13.451", "Ga 4.007 0.000 13.452", "Ga -0.001 4.007 13.451", "As 2.003 0.001 14.868", "As 6.010 4.008 14.868", "As 6.010 0.001 14.868", "As 2.003 4.008 14.868", "Ga 2.003 2.004 16.284", "Ga 6.010 6.012 16.285", "Ga 2.003 6.012 16.285", "Ga 6.010 2.005 16.284", "As 4.006 2.004 17.701", "As -0.001 6.012 17.701", "As 4.006 6.012 17.701", "As -0.001 2.005 17.701", "Ga -0.001 0.001 19.118", "Ga 4.006 4.008 19.118", "Ga 4.006 0.001 19.119", "Ga -0.001 4.008 19.118", "As 2.002 0.001 20.535", "As 6.009 4.008 20.535", "As 6.009 0.001 20.535", "As 2.002 4.008 20.535", "Ga 2.002 2.004 21.952", "Ga 6.009 6.011 21.952", "Ga 2.002 6.012 21.952", "Ga 6.010 2.004 21.952", "As 4.006 2.004 23.368", "As -0.002 6.011 23.368", "As 4.005 6.012 23.368", "As -0.002 2.005 23.368", "Ga -0.001 0.001 24.784", "Ga 4.006 4.008 24.784", "Ga 4.006 0.000 24.786", "Ga -0.001 4.008 24.786", "As 2.001 0.000 26.201", "As 6.008 4.007 26.201", "As 6.011 0.000 26.201", "As 2.004 4.007 26.201", "Ga 2.003 2.003 27.618", "Ga 6.010 6.011 27.618", "Ga 2.003 6.011 27.618", "Ga 6.010 2.003 27.618", "As 4.007 2.003 29.037", "As 0.000 6.011 29.037", "As 4.007 6.011 29.037", "As -0.001 2.003 29.037", "Al 0.000 0.000 30.454", "Al 4.008 4.007 30.453", "Ga 4.007 0.000 30.456", "Ga -0.001 4.007 30.456", "As 2.001 -0.001 31.872", "As 6.009 4.006 31.872", "As 6.013 -0.001 31.872", "As 2.006 4.006 31.872", "Ga 2.004 2.003 33.291", "Ga 6.011 6.010 33.291", "Ga 2.004 6.010 33.291", "Ga 6.011 2.003 33.291", "As 4.008 2.004 34.710", "As 0.000 6.012 34.710", "As 4.008 6.009 34.710", "As 0.000 2.002 34.710", "Al 0.000 0.000 36.127", "Al 4.007 4.007 36.127", "Ga 4.007 0.000 36.127", "Ga 0.000 4.007 36.127", "As 2.003 0.000 37.544", "As 6.010 4.007 37.545", "As 6.013 0.000 37.544", "As 2.006 4.007 37.544", "Ga 2.004 2.004 38.964", "Ga 6.011 6.011 38.964", "Ga 2.004 6.011 38.964", "Ga 6.011 2.003 38.964", "As 4.008 2.005 40.383", "As 0.000 6.013 40.383", "As 4.008 6.010 40.383", "As 0.000 2.002 40.383", "Al 0.000 0.000 41.800", "Al 4.007 4.008 41.800", "Ga 4.007 0.000 41.800", "Ga -0.001 4.007 41.800", "As 2.002 0.001 43.217", "As 6.009 4.008 43.217", "As 6.012 0.001 43.217", "As 2.005 4.008 43.217", "Ga 2.003 2.004 44.636", "Ga 6.010 6.011 44.637", "Ga 2.003 6.012 44.636", "Ga 6.010 2.004 44.636", "As 4.006 2.006 46.056", "As -0.001 6.013 46.056", "As 4.006 6.010 46.055", "As -0.001 2.003 46.055", "Al -0.001 0.000 47.473", "Al 4.006 4.008 47.473", "Ga 4.006 0.001 47.472", "Ga -0.001 4.008 47.472", "As 2.001 0.001 48.890", "As 6.008 4.008 48.890", "As 6.011 0.001 48.890", "As 2.003 4.008 48.890", "Ga 2.002 2.005 50.309", "Ga 6.010 6.012 50.309", "Ga 2.002 6.012 50.309", "Ga 6.010 2.004 50.309", "As 4.006 2.007 51.728", "As -0.001 6.014 51.728", "As 4.006 6.010 51.728", "As -0.001 2.002 51.728", "Al -0.001 0.001 53.147", "Al 4.006 4.008 53.147", "Ga 4.006 0.001 53.144", "Ga -0.001 4.008 53.144", "As 2.003 0.000 54.563", "As 6.010 4.008 54.563", "As 6.010 0.001 54.563", "As 2.003 4.007 54.563", "Ga 2.003 2.004 55.982", "Ga 6.010 6.011 55.982", "Ga 2.003 6.011 55.982", "Ga 6.011 2.004 55.982"], "doped": ["As 4.006 1.998 0.713", "As -0.001 6.005 0.713", "As 4.006 6.002 0.713", "As -0.001 1.995 0.713", "Ga -0.002 -0.007 2.125", "Ga 4.006 4.000 2.126", "Ga 4.006 -0.007 2.123", "Ga -0.002 4.000 2.123", "As 2.003 -0.007 3.537", "As 6.010 4.001 3.538", "As 6.009 -0.007 3.538", "As 2.002 4.001 3.538", "Ga 2.002 1.997 4.949", "Ga 6.009 6.005 4.949", "Ga 2.002 6.005 4.949", "Ga 6.009 1.997 4.949", "As 4.005 1.998 6.363", "As -0.002 6.006 6.363", "As 4.005 6.005 6.363", "As -0.002 1.997 6.363", "Ga -0.002 -0.006 7.775", "Ga 4.005 4.002 7.774", "Ga 4.005 -0.006 7.775", "Ga -0.002 4.001 7.773", "As 2.001 -0.005 9.189", "As 6.009 4.002 9.186", "As 6.008 -0.005 9.188", "As 2.001 4.002 9.188", "Ga 2.001 2.000 10.600", "Ga 6.008 6.005 10.598", "Ga 2.001 6.005 10.600", "Ga 6.008 2.000 10.598", "As 4.005 2.001 12.013", "As -0.004 6.006 12.013", "As 4.006 6.005 12.013", "As -0.004 2.000 12.013", "Ga -0.004 -0.004 13.421", "Ga 4.005 4.003 13.427", "Ga 4.006 -0.004 13.421", "Ga -0.004 4.003 13.426", "As 2.001 -0.004 14.832", "As 6.008 4.004 14.845", "As 6.008 -0.003 14.838", "As 2.000 4.004 14.840", "Ga 2.001 1.996 16.244", "Ga 6.009 6.011 16.252", "Ga 2.001 6.012 16.245", "Ga 6.009 1.997 16.252", "As 4.001 1.996 17.665", "As 0.001 6.014 17.665", "As 4.001 6.012 17.665", "As 0.001 1.995 17.665", "Ga -0.002 -0.003 19.085", "Ga 3.999 4.004 19.063", "Ga 4.005 -0.003 19.082", "Ga 0.007 4.004 19.060", "As 2.002 -0.005 20.509", "As 6.011 4.003 20.461", "As 6.008 -0.004 20.503", "As 2.002 4.002 20.493", "Ga 2.002 2.002 21.913", "Ga 6.010 5.986 21.888", "Ga 2.003 6.001 21.912", "Ga 6.009 2.019 21.889", "As 4.016 2.033 23.325", "As -0.011 5.974 23.326", "As 4.017 5.970 23.327", "As -0.012 2.029 23.326", "Ga -0.167 -0.005 24.639", "Ga 4.023 4.001 24.795", "Ga 4.175 -0.005 24.636", "Ga -0.013 4.002 24.792", "Te 2.002 -0.008 26.216", "As 6.012 4.000 26.223", "As 6.012 -0.010 26.232", "As 2.006 3.999 26.208", "Ga 2.003 2.164 27.808", "Ga 6.011 5.990 27.655", "Ga 2.004 5.834 27.806", "Ga 6.011 2.007 27.652", "As 4.041 2.006 29.119", "As -0.032 5.993 29.120", "As 4.039 5.995 29.120", "As -0.034 2.009 29.120", "Al -0.003 -0.006 30.529", "Al 4.022 4.000 30.550", "Ga 4.013 -0.006 30.540", "Ga -0.022 4.001 30.564", "As 2.000 -0.006 31.937", "As 6.001 4.003 31.981", "As 6.018 -0.006 31.951", "As 2.008 4.001 31.942", "Ga 2.001 1.998 33.367", "Ga 6.009 6.013 33.388", "Ga 2.002 6.004 33.367", "Ga 6.008 1.991 33.386", "As 4.000 1.995 34.786", "As 0.003 6.010 34.786", "As 4.000 6.009 34.787", "As 0.002 1.994 34.785", "Al 0.000 -0.006 36.203", "Al 4.004 4.002 36.196", "Ga 4.000 -0.005 36.208", "Ga 0.002 4.002 36.201", "As 1.997 -0.006 37.619", "As 6.007 4.001 37.607", "As 6.011 -0.006 37.612", "As 2.006 4.001 37.614", "Ga 2.002 1.999 39.033", "Ga 6.010 6.004 39.028", "Ga 2.002 6.003 39.033", "Ga 6.010 1.999 39.028", "As 4.007 1.999 40.444", "As -0.003 6.004 40.444", "As 4.007 6.002 40.444", "As -0.003 1.997 40.444", "Al -0.001 -0.007 41.856", "Al 4.007 4.000 41.858", "Ga 4.008 -0.007 41.858", "Ga -0.002 4.001 41.860", "As 2.001 -0.007 43.269", "As 6.008 4.000 43.272", "As 6.013 -0.007 43.270", "As 2.005 4.000 43.270", "Ga 2.003 1.996 44.685", "Ga 6.011 6.004 44.686", "Ga 2.003 6.004 44.685", "Ga 6.011 1.996 44.686", "As 4.007 1.998 46.101", "As 0.000 6.005 46.101", "As 4.007 6.002 46.101", "As 0.000 1.994 46.101", "Al 0.000 -0.008 47.514", "Al 4.007 4.000 47.513", "Ga 4.007 -0.007 47.514", "Ga 0.000 4.000 47.513", "As 2.002 -0.008 48.927", "As 6.009 4.000 48.926", "As 6.012 -0.008 48.926", "As 2.005 4.000 48.927", "Ga 2.003 1.996 50.342", "Ga 6.011 6.003 50.341", "Ga 2.003 6.003 50.342", "Ga 6.010 1.996 50.341", "As 4.007 1.998 51.757", "As -0.001 6.005 51.757", "As 4.007 6.001 51.757", "As -0.001 1.994 51.757", "Al -0.001 -0.008 53.171", "Al 4.007 4.000 53.171", "Ga 4.007 -0.008 53.168", "Ga -0.001 4.000 53.168", "As 2.003 -0.008 54.583", "As 6.010 4.000 54.583", "As 6.010 -0.008 54.583", "As 2.003 4.000 54.583", "Ga 2.003 1.996 55.998", "Ga 6.010 6.003 55.998", "Ga 2.003 6.003 55.998", "Ga 6.010 1.996 55.998"]}, "run_times": ["r²SCAN relaxation in our DFT code, 19 runs (160 atoms): 256 to 1,411 s each on 16 vCPUs (AMD EPYC, Intel Xeon).", "search of the dopant's sites with the learned potential PET-MAD (160 atoms): 106 s on 16 vCPUs (Intel Xeon).", "r²SCAN single point in our DFT code, 13 runs (160 atoms): 242 to 467 s each on 32 vCPUs (AMD EPYC).", "HSE06 single point in our DFT code, 10 runs (160 atoms): 171 to 242 s each on 32 vCPUs (AMD EPYC).", "r²SCAN single point in our DFT code, 10 runs (160 atoms): 82 to 219 s each on 16 vCPUs (AMD EPYC).", "r²SCAN relaxation in our DFT code, 4 runs (320 atoms): 217 to 481 s each on 32 vCPUs (AMD EPYC).", "r²SCAN single point in our DFT code, 4 runs (320 atoms): 337 to 649 s each on 60 vCPUs (AMD EPYC).", "r²SCAN band edges of a bulk crystal in our DFT code, 4 runs (2 to 8 atoms): 2 to 15 s each on 16 vCPUs (AMD EPYC).", "HSE06 band edges of a bulk crystal in our DFT code, 2 runs (2 to 8 atoms): 8 to 34 s each on 16 vCPUs (AMD EPYC)."]}